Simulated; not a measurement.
{"formula": "Ti3Fe8Al", "space_group": "R3m", "property": "plasma frequency and Fermi velocity", "method": {"name": "r²SCAN", "program": "The DFT code and BoltzTraP2 26.3.1", "known_error": "In our tests on 28 metals, its plasma frequencies missed the measured ones by 13% in the median and were mostly too high, most of all in the magnets Fe and FeSn, at 1.7 and 2.6 times the measured."}, "notes": ["BoltzTraP2 interpolated the bands from 396 irreducible k-points. The sums over the Fermi surface are at 300 K, without spin–orbit coupling. The plasma frequency is Drude's, unscreened. All electrons are taken to have one mean free path λ, which isn't calculated. Correlations that make electrons heavier are left out.", "These are the figures of the magnetic order that is given, and can change much with that order.", "The remaining notes are on the crystal's structure and ground state.", "r²SCAN puts the magnetic metals Cr, Fe and Co too low in energy beside many of their compounds, so one that has been made can seem unstable, most of all where that element is among its competing phases.", "r²SCAN can give a metal moments that are too large, or that the real one lacks, and can choose the wrong order."], "values": {"plasma_frequency_eV": 3.19, "rms_fermi_velocity_1e5_m_per_s": 2.94, "resistivity_times_mean_free_path_1e-16_ohm_m2": 15.6, "lowest_plasma_frequency_eV": 2.88, "highest_plasma_frequency_eV": 3.33, "resistivity_times_mean_free_path_along_best_axis_1e-16_ohm_m2": 14.2, "resistivity_times_mean_free_path_along_worst_axis_1e-16_ohm_m2": 19.7, "spin_polarisation_of_current_percent": 14}, "structure": {"cell": {"a": 4.803, "c": 23.574}, "sites": [["Ti", "3a", 0, 0, 0], ["Ti", "3a", 0, 0, 0.1269], ["Ti", "3a", 0, 0, 0.5037], ["Fe", "3a", 0, 0, 0.3138], ["Fe", "3a", 0, 0, 0.8139], ["Fe", "9b", 0.167, 0.833, 0.397], ["Fe", "9b", 0.1671, 0.8329, 0.8977], ["Al", "3a", 0, 0, 0.6268]], "relaxed_in": "r²SCAN", "starting_structure": "a guess, made by putting other elements into another crystal's structure, and relaxing or resizing it with learned potentials"}, "ground_state": {"method": "r²SCAN", "program": "dft", "energy_above_hull_meV_per_atom": 8, "magnetic_order": "ferrimagnetic"}, "notes_on_the_results": {"notes": ["The plasma frequency is 3.33 eV in the ab plane and 2.88 along c, with a root mean square of 3.19.", "The resistivity times λ is 14.2 × 10⁻¹⁶ Ω m² in the ab plane and 19.7 along c, with a harmonic mean of 15.6.", "The mean plasma frequency is 2.41 eV for the majority spin and 2.09 eV for the minority spin, which add in squares. In these sums the two spins have 0.28 and 0.31 states per eV and atom, with root-mean-square velocities of 3.21 and 2.67 × 10⁵ m/s. With one relaxation time, the current's spin polarisation is 14%, in favour of the majority spin."]}, "run_times": {"this_property": ["r²SCAN single point with band energies, 5 runs (12 atoms, 500 k-points, spin-polarised): from 21 s (bands at 58 k-points) to 80 s (bands at 320 k-points) on 16 vCPUs (Intel Xeon), summing to 4.3 min.", "BoltzTraP2, band interpolation and Boltzmann transport, 3 runs (12 atoms): from 5 s (15 bands, 58 irreducible k-points) to 6 s (16 bands, 396 irreducible k-points) on 4 vCPUs (Intel Xeon), summing to 16 s.", "Together these used 70 vCPU-minutes."]}}